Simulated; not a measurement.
{"formula": "CsCuC2", "space_group": "P4_2/mmc", "property": "band gap under pressure", "method": {"name": "r²SCAN, from cells of slightly less and more volume with the shape and atoms relaxed, at 0 K", "program": "dft", "known_error": "In our tests of r²SCAN on nine mostly stiff crystals without moments, the gap's dE/d ln V was on average 1.0 eV from the measured one and its dE/dP 7 meV per GPa, though a soft crystal's error per GPa can be many times that."}, "notes": ["The remaining notes are on the crystal's structure and ground state.", "In an intermetallic compound, boride, carbide or silicide of a transition metal, the gap in r²SCAN can be too wide as well as too narrow."], "structure": {"cell": {"a": 4.906, "c": 9.311}, "sites": [["Cs", "2e", 0, 0, 0.25], ["Cu", "2b", 0.5, 0.5, 0], ["C", "4k", 0.1271, 0.5, 0.5]], "relaxed_in": "r²SCAN", "starting_structure": "a calculated one from the Materials Cloud three-dimensional crystals database, as copied in the data set Massive Atomic Diversity"}, "values": {"gap_slope_with_pressure_meV_per_GPa": -94.1, "gap_slope_with_log_volume_eV": 1.8, "least_direct_gap_slope_with_log_volume_eV": 1.8, "hydrostatic_bulk_modulus_GPa": 19.2}, "ground_state": {"method": "r²SCAN", "program": "dft", "energy_above_hull_meV_per_atom": 265, "band_gap_eV": 1.81, "magnetic_order": "none"}, "notes_on_the_results": {"notes": ["With 2% less and more volume (steps of 0.02 in ln V), and the shape and atoms relaxed, the pressure changes by +0.39 and −0.37 GPa, which is a bulk modulus of 19.2 GPa. Each 1% of volume changes a by 0.08% and c by 0.84%.", "The r²SCAN gap changes by −37 meV when squeezed and by +35 meV when stretched, so dE/d ln V is 1.80 eV and dE/dP is −94.1 meV per GPa.", "The gap stays direct, so the least direct gap has nearly the same slope."]}, "run_times": {"this_property": ["r²SCAN relaxation in a fixed cell, 5 runs (8 atoms, 192 k-points): from 13 s (1 step) to 24 s (4 steps) on 4 vCPUs (AMD EPYC), summing to 84 s.", "r²SCAN single point with band energies, 3 runs (8 atoms, 75 k-points): from 9 s (bands at 30 k-points) to 9 s (bands at 22 k-points) on 4 vCPUs (AMD EPYC), summing to 27 s.", "Together these used 7.4 vCPU-minutes."]}}